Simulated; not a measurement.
{"formula": "YBi2ScO6", "space_group": "R3", "property": "elastic stiffness", "method": {"name": "r²SCAN, from the stresses under strains of about 1% with the atoms relaxed, at 0 K", "program": "dft", "known_error": "In our tests of r²SCAN on semiconductors and insulators without moments, the bulk modulus was typically 6% from the measured one (167 crystals), and the shear modulus 4%, mostly too high (57)."}, "notes": ["The constants are the independent ones, in Voigt's notation, with x along a and y in the plane of a and b.", "The first three moduli are a polycrystal's, as Hill's means of Reuss's and Voigt's bounds, and they give the sound speeds and the Debye temperature. The hydrostatic bulk modulus is a single crystal's, in the limit of zero pressure. The minimum conductivity is Cahill's estimate of what vibrations alone would carry in the same solid fully disordered, at high temperature, and isn't the crystal's.", "An elastically stable crystal can still have unstable vibrations.", "The values leave out spin–orbit coupling.", "The remaining notes are on the crystal's structure and ground state.", "With spin–orbit coupling a gap in r²SCAN is usually too narrow, so it needn't be nearer the real one than the gap without."], "caution": "Some of these results are doubtful; see the notes after them.", "values": {"bulk_modulus_GPa": 65.5, "shear_modulus_GPa": 29.8, "young_modulus_GPa": 77.6, "poisson_ratio": 0.3, "elastically_stable": true, "elastic_constants_GPa": {"C11": 140, "C12": 76.6, "C13": 23.6, "C33": 93.8, "C44": 30.2, "C14": 14.5, "C15": -8.3}, "density_g_per_cm3": 7.24, "hydrostatic_bulk_modulus_GPa": 62.0, "bulk_modulus_bounds_GPa": [62.0, 69.0], "shear_modulus_bounds_GPa": [24.5, 35.1], "universal_anisotropy_index": 2.3, "bulk_over_shear_modulus": 2.2, "young_moduli_along_x_y_z_GPa": [73.7, 73.7, 88.7], "linear_compressibilities_along_x_y_z_per_TPa": [3.66, 3.66, 8.82], "longitudinal_sound_speed_km_per_s": 3.81, "transverse_sound_speed_km_per_s": 2.03, "mean_sound_speed_km_per_s": 2.27, "debye_temperature_K": 274, "minimum_lattice_thermal_conductivity_W_per_m_K": 0.72}, "structure": {"cell": {"a": 5.905, "c": 14.752}, "sites": [["Y", "3a", 0, 0, 0], ["Bi", "3a", 0, 0, 0.2152], ["Bi", "3a", 0, 0, 0.7145], ["Sc", "3a", 0, 0, 0.5038], ["O", "9b", 0.0225, 0.4264, 0.7781], ["O", "9b", 0.0486, 0.7603, 0.6078]], "relaxed_in": "r²SCAN", "starting_structure": "a calculated one from the Alexandria database"}, "ground_state": {"method": "r²SCAN", "program": "dft", "energy_above_hull_meV_per_atom": 65, "magnetic_order": "none"}, "notes_on_the_results": {"notes": ["The crystal is so anisotropic that its polycrystal's shear modulus, and what follows from that, is only a rough guide.", "The remaining notes are on the crystal's structure and ground state.", "Without spin–orbit coupling, a wide gap in r²SCAN of an oxide of Bi is typically within about 10% of the measured edge of absorption."]}, "run_times": {"this_property": ["r²SCAN relaxation in a fixed cell for the elastic constants, 4 runs (10 atoms, 5×5×5 k-mesh, 6 steps): 18 to 25 s each on 16 vCPUs (AMD EPYC), summing to 83 s.", "r²SCAN relaxation in a fixed cell for the elastic constants (10 atoms, 5×5×5 k-mesh, 3 steps): 17 s on 4 vCPUs (AMD EPYC).", "Together these used 23 vCPU-minutes."]}}